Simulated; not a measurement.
{"subject": "Diffusion of Pt along the Σ5 (310)[001] symmetric tilt boundary of Ir (fcc)", "series": ["Solutes and the host's own atoms diffusing along the Σ5 (310)[001] symmetric tilt boundary of Ir (fcc), in which the moving element changes", "Diffusion of Pt along grain boundaries of Ir (fcc), in which the boundary changes", "Diffusion of Pt along the Σ5 (310)[001] symmetric tilt boundary of metals, in which the host changes"], "method": "Plane-wave PAW r²SCAN, at a cutoff of 570 eV, with no spin–orbit coupling, zero-point energy, tunnelling or entropy. The periodic cell has 176 sites and one defect, 9.8 Å from its images. Its size is fixed, as are the atoms at its second boundary, 13.8 Å away. The perfect crystal's cell has 108 sites, and meshes that are about as dense. A learned potential proposed the defect's forms and the hops between them, some of several atoms at once, within about 4.5 Å of the boundary. An optimiser of ours then relaxed on r²SCAN's forces the forms that might be lowest, and the forms and saddles of the lowest routes, aiming at 0.03 eV/Å, on 4 k-points and with a Gaussian smearing of 0.25 eV. Those runs had no spin. It passed by those of the host's hops that the potential, corrected by the case's DFT results, put about 0.3 eV or more under their route's top. Hops in which atoms pass from site to site in a ring round the cell were left out. Each relaxed hop was traced from end to end, in steps that move no atom by more than about 1 Å, so a short one may have no points but its ends and its top. No frequencies were calculated. Each energy is a single point on 23 k-points, with a search for lower electronic states, extrapolated from a smearing of 0.15 eV. There the program solves a few k-points and interpolates to the rest, and the search's trials take a coarser mesh. The other methods are such single points on r²SCAN's deciding structures, on 23 k-points, scaled to their own volume of Ir: PBEsol (330 eV, lengths × 0.9959) and RPBE (330 eV, lengths × 1.011). Lengths, charges and moments are r²SCAN's. A route is a chain of hops that carries Pt on without end, at least partly along the named direction, and its migration barrier is its highest point over that defect's lowest form. A guest and its vacancy or extra atom travel together, within about half the cell's width, so routes on which they part are left out. Each activation energy counts from the lowest state in its own cell, so where the boundary binds the mover it can have a higher one than the crystal and still carry more. An activation energy adds the cost of forming that defect from the lowest state of Pt in the same cell, with the host's atoms taken from or given to the perfect crystal.", "known_errors": "In random cases without a gap, a second search, twice as hard and on another potential, changed the easiest direction's value by 0.03 eV on average (2% of the mean value), and by over 0.1 eV in 4 of 32, and the other direction's by 0.02 eV on average (1% of the mean value), and by over 0.1 eV in 3 of 32. In tests, mostly of metals' grain boundaries, a new search in a cell of about twice the area changed the easiest direction's value by 0.15 eV on average (8% of the mean value), and by over 0.1 eV in 7 of 12, and the other direction's by 0.13 eV on average (6% of the mean value), and by over 0.1 eV in 3 of 11. One ordered boundary or interface at 0 K isn't a real one, which is more disordered and has many routes.", "lab_check": "This sort missed its lab check, of activation energies in metals. Differences between guests in one metal were off by 0.41 eV, or 148% of their measured size. Differences between metals' self-diffusion were off by 0.50 eV, or 54% of their measured size. Most guests' measurements are of the triple product, which includes segregation, and were compared with the route's top over the guest in the perfect crystal. The median of three of our higher-energy boundaries stood for a polycrystal. Each was taken in its easiest direction, though a real polycrystal needs the harder ones too.", "clean_boundary": {"method": "r²SCAN", "crystal": "fcc", "sigma": 5, "disorientation_deg": 36.87, "energy_J_m2": 1.66, "excess_volume_A": 0.41, "work_of_separation_J_m2": 5.01, "roomiest_hole_radius_A": 2.13, "roomiest_hole_radius_in_the_bulk_A": 1.92, "repeat_in_coincidence_cells": 1, "found_by": "A search of 1,660 trials on interatomic potentials, ranked by the learned PET-MAD, varied the grains' slide, the boundary's number of atoms and its repeat, at the crystal's composition. r²SCAN relaxed the lowest candidates, and this is the lowest of those that ended soundly, or the simplest that ties with it."}, "in_the_perfect_crystal": [{"defect": "Pt on a site", "searched": {"PET-MAD": {"starts": 5, "forms": 1}, "r²SCAN": {"forms": 1}}, "forms": [{"form": "A", "Pt": {"neighbours_A": {"Ir": [2.74, 2.74, 2.74, 2.74, 2.74, 2.74, 2.74, 2.74, 2.74, 2.74, 2.74, 2.74]}, "next_atom_beyond_those_A": 3.84, "Voronoi_volume_A3": 14.5, "from_the_nearest_Ir_site_A": 0.0, "Bader_charge_e": -0.17}, "over_the_lowest_form_eV": {"r²SCAN": 0.0}}], "lowest_form_over_the_lowest_state_of_Pt_here_eV": {"r²SCAN": 0.0, "PBEsol": 0.0, "RPBE": 0.0}}, {"defect": "Pt in place of Ir, with one Ir vacancy", "searched": {"PET-MAD": {"starts": 20, "forms": 4, "paths": 9}, "r²SCAN": {"forms": 3, "paths": 2, "further_tops_looked_at": 2}}, "forms": [{"form": "A", "Pt": {"neighbours_A": {"Ir": [2.69, 2.69, 2.69, 2.69, 2.72, 2.72, 2.77, 2.77, 2.77, 2.77, 2.83]}, "next_atom_beyond_those_A": 3.75, "Voronoi_volume_A3": 15.7, "from_the_nearest_Ir_site_A": 0.08, "Bader_charge_e": -0.16}, "emptiest_Ir_site_before_it_was_emptied": {"neighbours_A": {"Ir": [2.72, 2.72, 2.72, 2.72, 2.72, 2.72, 2.72, 2.72, 2.72, 2.72, 2.72, 2.72]}, "next_atom_beyond_those_A": 3.84, "Voronoi_volume_A3": 14.2}, "nearest_atom_to_that_site_now_A": 2.63, "Pt_to_that_A": 2.63, "over_the_lowest_form_eV": {"r²SCAN": 0.0}}, {"form": "B", "Pt": {"neighbours_A": {"Ir": [2.74, 2.74, 2.74, 2.74, 2.74, 2.74, 2.74, 2.74, 2.75, 2.75, 2.75, 2.75]}, "next_atom_beyond_those_A": 3.84, "Voronoi_volume_A3": 14.6, "from_the_nearest_Ir_site_A": 0.01, "Bader_charge_e": -0.18}, "emptiest_Ir_site_before_it_was_emptied": {"neighbours_A": {"Ir": [2.72, 2.72, 2.72, 2.72, 2.72, 2.72, 2.72, 2.72, 2.72, 2.72, 2.72, 2.72]}, "next_atom_beyond_those_A": 3.84, "Voronoi_volume_A3": 14.2}, "nearest_atom_to_that_site_now_A": 2.66, "Pt_to_that_A": 4.7, "over_the_lowest_form_eV": {"r²SCAN": 0.12}}], "lowest_form_over_the_lowest_state_of_Pt_here_eV": {"r²SCAN": 1.5, "PBEsol": 1.74, "RPBE": 1.42}, "main_hops": [{"hop": 1, "between_forms": ["A", "A"], "atoms_that_move_A": [["Pt", 2.55]], "Pt_at_the_top": {"neighbours_A": {"Ir": [2.51, 2.51, 2.51, 2.51, 2.94, 2.94, 2.94, 2.94]}, "next_atom_beyond_those_A": 3.59, "Voronoi_volume_A3": 18.0, "Bader_charge_e": -0.09}, "top_over_its_two_ends_eV": {"r²SCAN": [2.07, 2.07]}, "top_over_the_lowest_form_eV": {"r²SCAN": 2.07}}, {"hop": 2, "between_forms": ["A", "B"], "atoms_that_move_A": [["Ir", 2.62]], "Ir_at_the_top": {"neighbours_A": {"Ir": [2.49, 2.49, 2.49, 2.49, 2.9, 2.9, 2.91, 2.92]}, "next_atom_beyond_those_A": 3.54, "Voronoi_volume_A3": 17.7, "Bader_charge_e": 0.09}, "top_over_its_two_ends_eV": {"r²SCAN": [2.66, 2.54]}, "top_over_the_lowest_form_eV": {"r²SCAN": 2.66}}], "lowest_route_in_any_direction": {"hops_in_a_repeat": 7, "repeat_A": 2.72, "highest_hop": 2, "migration_barrier_eV": {"r²SCAN": 2.66, "PBEsol": 2.79, "RPBE": 2.49}}}, {"defect": "Pt as an interstitial, or on a site beside an interstitial Ir atom", "not_calculated": "The learned potential put this defect's forms, and any routes that it found, over 1 eV above another's."}], "at_the_boundary": [{"defect": "Pt on a site", "searched": {"PET-MAD": {"starts": 23, "forms": 7}, "r²SCAN": {"forms": 2}}, "forms": [{"form": "A", "Pt": {"height_A": 1.0, "neighbours_A": {"Ir": [2.75, 2.76, 2.76, 2.77, 2.78, 2.78, 2.79, 2.79, 2.83, 2.84]}, "next_atom_beyond_those_A": 3.36, "Voronoi_volume_A3": 17.1, "from_the_nearest_Ir_site_A": 0.09, "Bader_charge_e": -0.14}, "over_the_lowest_form_eV": {"r²SCAN": 0.0}}], "lowest_form_over_the_lowest_state_of_Pt_here_eV": {"r²SCAN": 0.0, "PBEsol": 0.0, "RPBE": 0.0}}, {"defect": "Pt in place of Ir, with one Ir vacancy", "searched": {"PET-MAD": {"starts": 169, "forms": 205, "paths": 1079}, "r²SCAN": {"forms": 18, "paths": 12, "further_tops_looked_at": 23}}, "forms": [{"form": "A", "Pt": {"height_A": 1.0, "neighbours_A": {"Ir": [2.75, 2.76, 2.76, 2.78, 2.79, 2.79, 2.81, 2.82, 2.82, 2.86]}, "next_atom_beyond_those_A": 3.35, "Voronoi_volume_A3": 17.2, "from_the_nearest_Ir_site_A": 0.09, "Bader_charge_e": -0.14}, "emptiest_Ir_site_before_it_was_emptied": {"height_A": 4.19, "neighbours_A": {"Ir": [2.68, 2.7, 2.7, 2.7, 2.7, 2.7, 2.71, 2.72, 2.72, 2.73, 2.75, 2.75]}, "next_atom_beyond_those_A": 3.76, "Voronoi_volume_A3": 14.1}, "nearest_atom_to_that_site_now_A": 2.58, "Pt_to_that_A": 4.81, "over_the_lowest_form_eV": {"r²SCAN": 0.0}}, {"form": "B", "Pt": {"height_A": 1.02, "neighbours_A": {"Ir": [2.68, 2.74, 2.75, 2.76, 2.76, 2.79, 2.81, 2.84, 2.85]}, "next_atom_beyond_those_A": 3.32, "Voronoi_volume_A3": 17.9, "from_the_nearest_Ir_site_A": 0.1, "Bader_charge_e": -0.14}, "emptiest_Ir_site_before_it_was_emptied": {"height_A": 1.81, "neighbours_A": {"Ir": [2.5, 2.64, 2.65, 2.65, 2.67, 2.68, 2.71, 2.71, 2.74, 2.74]}, "next_atom_beyond_those_A": 3.69, "Voronoi_volume_A3": 14.9}, "nearest_atom_to_that_site_now_A": 2.32, "Pt_to_that_A": 2.68, "over_the_lowest_form_eV": {"r²SCAN": 0.24}}, {"form": "C", "Pt": {"height_A": 0.55, "neighbours_A": {"Ir": [2.49, 2.66, 2.67, 2.67, 2.72, 2.76, 2.79, 2.81, 3.25, 3.25]}, "next_atom_beyond_those_A": 3.78, "Voronoi_volume_A3": 17.9, "from_the_nearest_Ir_site_A": 0.05, "Bader_charge_e": -0.21}, "emptiest_Ir_site_before_it_was_emptied": {"height_A": 1.09, "neighbours_A": {"Ir": [2.72, 2.72, 2.72, 2.74, 2.74, 2.74, 2.77, 2.77, 2.78, 2.78]}, "next_atom_beyond_those_A": 3.46, "Voronoi_volume_A3": 16.6}, "nearest_atom_to_that_site_now_A": 2.68, "Pt_to_that_A": 2.77, "over_the_lowest_form_eV": {"r²SCAN": 0.46}}, {"form": "D", "Pt": {"height_A": 1.78, "neighbours_A": {"Ir": [2.49, 2.65, 2.68, 2.69, 2.7, 2.71, 2.72, 2.74, 2.77]}, "next_atom_beyond_those_A": 3.63, "Voronoi_volume_A3": 16.8, "from_the_nearest_Ir_site_A": 0.04, "Bader_charge_e": -0.18}, "emptiest_Ir_site_before_it_was_emptied": {"height_A": 1.09, "neighbours_A": {"Ir": [2.72, 2.72, 2.72, 2.74, 2.74, 2.74, 2.77, 2.77, 2.78, 2.78]}, "next_atom_beyond_those_A": 3.46, "Voronoi_volume_A3": 16.6}, "nearest_atom_to_that_site_now_A": 2.68, "Pt_to_that_A": 2.71, "over_the_lowest_form_eV": {"r²SCAN": 0.55}}, {"form": "E", "Pt": {"height_A": 0.82, "neighbours_A": {"Ir": [2.71, 2.72, 2.76, 2.81, 2.83, 2.84, 2.92, 2.94, 2.95, 3.1]}, "next_atom_beyond_those_A": 3.43, "Voronoi_volume_A3": 18.6, "from_the_nearest_Ir_site_A": 0.28, "Bader_charge_e": -0.13}, "emptiest_Ir_site_before_it_was_emptied": {"height_A": 0.59, "neighbours_A": {"Ir": [2.5, 2.63, 2.63, 2.64, 2.66, 2.77, 2.77, 2.78, 2.78]}, "next_atom_beyond_those_A": 3.26, "Voronoi_volume_A3": 15.4}, "nearest_atom_to_that_site_now_A": 2.4, "Pt_to_that_A": 2.56, "over_the_lowest_form_eV": {"r²SCAN": 0.68}}, {"form": "F", "Pt": {"height_A": 1.79, "neighbours_A": {"Ir": [2.49, 2.64, 2.66, 2.68, 2.69, 2.69, 2.71, 2.76, 2.76]}, "next_atom_beyond_those_A": 3.28, "Voronoi_volume_A3": 16.0, "from_the_nearest_Ir_site_A": 0.04, "Bader_charge_e": -0.18}, "emptiest_Ir_site_before_it_was_emptied": {"height_A": 0.59, "neighbours_A": {"Ir": [2.5, 2.63, 2.63, 2.64, 2.66, 2.77, 2.77, 2.78, 2.78]}, "next_atom_beyond_those_A": 3.26, "Voronoi_volume_A3": 15.4}, "nearest_atom_to_that_site_now_A": 1.99, "Pt_to_that_A": 3.92, "host_atoms_well_off_their_sites": 1, "over_the_lowest_form_eV": {"r²SCAN": 1.18}}, {"form": "G", "Pt": {"height_A": 0.57, "neighbours_A": {"Ir": [2.5, 2.66, 2.66, 2.68, 2.72, 2.76, 2.77, 2.8, 2.81, 3.17, 3.31]}, "next_atom_beyond_those_A": 3.76, "Voronoi_volume_A3": 15.7, "from_the_nearest_Ir_site_A": 0.06, "Bader_charge_e": -0.24}, "emptiest_Ir_site_before_it_was_emptied": {"height_A": 0.59, "neighbours_A": {"Ir": [2.5, 2.63, 2.63, 2.64, 2.66, 2.77, 2.77, 2.78, 2.78]}, "next_atom_beyond_those_A": 3.26, "Voronoi_volume_A3": 15.4}, "nearest_atom_to_that_site_now_A": 1.96, "Pt_to_that_A": 3.86, "host_atoms_well_off_their_sites": 1, "over_the_lowest_form_eV": {"r²SCAN": 1.46}}], "lowest_form_over_the_lowest_state_of_Pt_here_eV": {"r²SCAN": 1.27, "PBEsol": 1.55, "RPBE": 1.23}, "main_hops": [{"hop": 1, "between_forms": ["C", "E"], "atoms_that_move_A": [["Pt", 2.54]], "Pt_at_the_top": {"height_A": 0.14, "neighbours_A": {"Ir": [2.48, 2.56, 2.61, 2.72, 2.83, 2.96]}, "next_atom_beyond_those_A": 3.18, "Voronoi_volume_A3": 20.0, "Bader_charge_e": -0.13}, "top_over_its_two_ends_eV": {"r²SCAN": [0.76, 0.53]}, "top_over_the_lowest_form_eV": {"r²SCAN": 1.22}}, {"hop": 2, "between_forms": ["B", "D"], "atoms_that_move_A": [["Pt", 2.66]], "Pt_at_the_top": {"height_A": 1.39, "neighbours_A": {"Ir": [2.4, 2.53, 2.58, 2.74, 2.78, 2.9, 2.9]}, "next_atom_beyond_those_A": 3.25, "Voronoi_volume_A3": 18.7, "Bader_charge_e": -0.14}, "top_over_its_two_ends_eV": {"r²SCAN": [1.42, 1.11]}, "top_over_the_lowest_form_eV": {"r²SCAN": 1.66}}, {"hop": 3, "between_forms": ["F", "D"], "atoms_that_move_A": [["Ir", 1.98]], "Ir_at_the_top": {"height_A": 0.54, "neighbours_A": {"Ir": [2.48, 2.54, 2.58, 2.68, 2.7, 2.9, 3.04]}, "next_atom_beyond_those_A": 3.31, "Voronoi_volume_A3": 19.2, "Bader_charge_e": 0.02}, "top_over_its_two_ends_eV": {"r²SCAN": [0.54, 1.16]}, "top_over_the_lowest_form_eV": {"r²SCAN": 1.71}}, {"hop": 4, "between_forms": ["G", "C"], "atoms_that_move_A": [["Ir", 1.98]], "Ir_at_the_top": {"height_A": 0.13, "neighbours_A": {"Ir": [2.43, 2.53, 2.58, 2.67, 2.86, 2.9]}, "next_atom_beyond_those_A": 3.14, "Voronoi_volume_A3": 19.5, "Bader_charge_e": 0.03}, "top_over_its_two_ends_eV": {"r²SCAN": [0.34, 1.34]}, "top_over_the_lowest_form_eV": {"r²SCAN": 1.8}}], "lowest_route_along_[001]": {"hops_in_a_repeat": 9, "repeat_A": {"[001]": 3.85, "[1-30]": 0.0}, "highest_hop": 3, "migration_barrier_eV": {"r²SCAN": 1.71, "PBEsol": 1.67, "RPBE": 1.5}}, "lowest_route_along_[1-30]": {"hops_in_a_repeat": 16, "repeat_A": {"[001]": 0.0, "[1-30]": 6.08}, "highest_hop": 4, "migration_barrier_eV": {"r²SCAN": 1.8, "PBEsol": 1.74, "RPBE": 1.58}}}, {"defect": "Pt as an interstitial, or on a site beside an interstitial Ir atom", "searched": {"PET-MAD": {"starts": 146, "forms": 72, "paths": 1410}, "r²SCAN": {"forms": 24, "paths": 11, "further_tops_looked_at": 26}}, "forms": [{"form": "A", "Pt": {"height_A": 2.68, "neighbours_A": {"Ir": [2.74, 2.76, 2.77, 2.79, 2.79, 2.86, 2.86, 2.89, 2.92, 2.93, 2.96]}, "next_atom_beyond_those_A": 3.37, "Voronoi_volume_A3": 17.1, "from_the_nearest_Ir_site_A": 0.27, "Bader_charge_e": -0.1}, "Ir_atom_farthest_off_a_site": {"height_A": 1.19, "neighbours_A": {"Ir": [2.47, 2.55, 2.56, 2.59, 2.67, 2.67, 2.77, 2.83], "Pt": [2.86]}, "next_atom_beyond_those_A": 3.16, "Voronoi_volume_A3": 15.2, "from_the_nearest_Ir_site_A": 1.5}, "Pt_to_that_A": 2.86, "host_atoms_well_off_their_sites": 4, "over_the_lowest_form_eV": {"r²SCAN": 0.0}}, {"form": "B", "Pt": {"height_A": 1.0, "neighbours_A": {"Ir": [2.74, 2.74, 2.77, 2.77, 2.8, 2.8, 2.82, 2.82, 2.84, 2.86]}, "next_atom_beyond_those_A": 3.42, "Voronoi_volume_A3": 17.2, "from_the_nearest_Ir_site_A": 0.09, "Bader_charge_e": -0.12}, "Ir_atom_farthest_off_a_site": {"height_A": 0.62, "neighbours_A": {"Ir": [2.37, 2.47, 2.47, 2.54, 2.6, 2.61, 2.61]}, "next_atom_beyond_those_A": 2.93, "Voronoi_volume_A3": 13.9, "from_the_nearest_Ir_site_A": 1.95}, "Pt_to_that_A": 4.19, "host_atoms_well_off_their_sites": 2, "over_the_lowest_form_eV": {"r²SCAN": 0.03}}, {"form": "C", "Pt": {"height_A": 1.2, "neighbours_A": {"Ir": [2.5, 2.56, 2.59, 2.59, 2.66, 2.67, 2.81, 2.92, 2.96, 3.16]}, "next_atom_beyond_those_A": 3.51, "Voronoi_volume_A3": 15.7, "from_the_nearest_Ir_site_A": 1.51, "Bader_charge_e": -0.18}, "host_atoms_well_off_their_sites": 3, "over_the_lowest_form_eV": {"r²SCAN": 0.04}}, {"form": "D", "Pt": {"height_A": 0.91, "neighbours_A": {"Ir": [2.44, 2.44, 2.52, 2.59, 2.61, 2.62, 2.64, 2.69]}, "next_atom_beyond_those_A": 3.26, "Voronoi_volume_A3": 14.5, "from_the_nearest_Ir_site_A": 1.57, "Bader_charge_e": -0.2}, "host_atoms_well_off_their_sites": 1, "over_the_lowest_form_eV": {"r²SCAN": 0.19}}, {"form": "E", "Pt": {"height_A": 0.0, "neighbours_A": {"Ir": [2.57, 2.59, 2.61, 2.71, 2.71, 2.73, 2.73, 2.74, 2.79, 3.0]}, "next_atom_beyond_those_A": 3.4, "Voronoi_volume_A3": 15.6, "from_the_nearest_Ir_site_A": 1.24, "Bader_charge_e": -0.14}, "Ir_atom_farthest_off_a_site": {"height_A": 1.22, "neighbours_A": {"Ir": [2.49, 2.53, 2.56, 2.58, 2.62, 2.66, 2.81, 2.88, 2.89, 3.18]}, "next_atom_beyond_those_A": 3.52, "Voronoi_volume_A3": 15.3, "from_the_nearest_Ir_site_A": 1.49}, "Pt_to_that_A": 4.08, "host_atoms_well_off_their_sites": 3, "over_the_lowest_form_eV": {"r²SCAN": 0.24}}, {"form": "F", "Pt": {"height_A": 1.84, "neighbours_A": {"Ir": [2.55, 2.61, 2.65, 2.66, 2.7, 2.72, 2.74, 2.74, 2.75, 2.84]}, "next_atom_beyond_those_A": 3.59, "Voronoi_volume_A3": 15.2, "from_the_nearest_Ir_site_A": 0.1, "Bader_charge_e": -0.2}, "Ir_atom_farthest_off_a_site": {"height_A": 1.2, "neighbours_A": {"Ir": [2.48, 2.55, 2.57, 2.57, 2.61, 2.66, 2.8, 2.85, 2.9, 3.17]}, "next_atom_beyond_those_A": 3.52, "Voronoi_volume_A3": 15.2, "from_the_nearest_Ir_site_A": 1.5}, "Pt_to_that_A": 5.27, "host_atoms_well_off_their_sites": 4, "over_the_lowest_form_eV": {"r²SCAN": 0.28}}, {"form": "G", "Pt": {"height_A": 1.88, "neighbours_A": {"Ir": [2.56, 2.56, 2.63, 2.66, 2.69, 2.69, 2.72, 2.72, 2.72, 2.8]}, "next_atom_beyond_those_A": 3.65, "Voronoi_volume_A3": 15.0, "from_the_nearest_Ir_site_A": 0.14, "Bader_charge_e": -0.19}, "Ir_atom_farthest_off_a_site": {"height_A": 0.31, "neighbours_A": {"Ir": [2.39, 2.54, 2.55, 2.55, 2.64, 2.65, 2.9, 2.94, 2.94], "Pt": [2.56]}, "next_atom_beyond_those_A": 3.39, "Voronoi_volume_A3": 14.3, "from_the_nearest_Ir_site_A": 1.75}, "Pt_to_that_A": 2.56, "host_atoms_well_off_their_sites": 3, "over_the_lowest_form_eV": {"r²SCAN": 0.48}}], "lowest_form_over_the_lowest_state_of_Pt_here_eV": {"r²SCAN": 1.72, "PBEsol": 1.76, "RPBE": 1.55}, "main_hops": [{"hop": 1, "between_forms": ["F", "C"], "atoms_that_move_A": [["Ir", 1.48], ["Pt", 1.47], ["Ir", 1.33], ["Ir", 1.33], ["Ir", 1.26]], "Pt_at_the_top": {"height_A": 1.65, "neighbours_A": {"Ir": [2.49, 2.5, 2.6, 2.61, 2.67, 2.78, 2.79, 3.04]}, "next_atom_beyond_those_A": 3.21, "Voronoi_volume_A3": 16.4, "Bader_charge_e": -0.18}, "top_over_its_two_ends_eV": {"r²SCAN": [0.51, 0.74]}, "top_over_the_lowest_form_eV": {"r²SCAN": 0.78}}, {"hop": 2, "between_forms": ["one that isn't listed", "one that isn't listed"], "atoms_that_move_A": [["Ir", 1.36], ["Ir", 1.27]], "Ir_at_the_top": {"height_A": 0.46, "neighbours_A": {"Ir": [2.57, 2.62, 2.66, 2.69, 2.73, 2.81, 2.98, 3.05, 3.07, 3.09, 3.14, 3.15, 3.16]}, "next_atom_beyond_those_A": 3.57, "Voronoi_volume_A3": 16.4, "Bader_charge_e": 0.05}, "top_over_the_lowest_form_eV": {"r²SCAN": 0.8}}, {"hop": 3, "between_forms": ["G", "one that isn't listed"], "atoms_that_move_A": [["Ir", 1.47], ["Ir", 1.28], ["Ir", 0.93]], "Ir_at_the_top": {"height_A": 1.14, "neighbours_A": {"Ir": [2.39, 2.45, 2.46, 2.55, 2.65, 2.67, 2.93, 2.95, 2.96, 2.96]}, "next_atom_beyond_those_A": 3.56, "Voronoi_volume_A3": 14.7, "Bader_charge_e": -0.0}, "top_over_the_lowest_form_eV": {"r²SCAN": 0.81}}, {"hop": 4, "between_forms": ["G", "F"], "atoms_that_move_A": [["Ir", 1.45], ["Ir", 1.35], ["Ir", 1.24], ["Ir", 0.85]], "Ir_at_the_top": {"height_A": 1.56, "neighbours_A": {"Ir": [2.46, 2.5, 2.5, 2.5, 2.55, 2.7, 2.74]}, "next_atom_beyond_those_A": 3.03, "Voronoi_volume_A3": 14.9, "Bader_charge_e": 0.01}, "top_over_its_two_ends_eV": {"r²SCAN": [0.36, 0.56]}, "top_over_the_lowest_form_eV": {"r²SCAN": 0.84}}, {"hop": 5, "between_forms": ["E", "D"], "atoms_that_move_A": [["Ir", 1.65], ["Ir", 1.5], ["Ir", 1.45], ["Ir", 1.38], ["Pt", 1.27]], "Pt_at_the_top": {"height_A": 0.24, "neighbours_A": {"Ir": [2.44, 2.54, 2.54, 2.61, 2.61, 2.62, 2.66, 2.88, 2.88, 2.89]}, "next_atom_beyond_those_A": 3.45, "Voronoi_volume_A3": 14.3, "Bader_charge_e": -0.21}, "top_over_its_two_ends_eV": {"r²SCAN": [0.66, 0.71]}, "top_over_the_lowest_form_eV": {"r²SCAN": 0.9}}], "lowest_route_along_[001]": {"hops_in_a_repeat": 12, "repeat_A": {"[001]": 3.84, "[1-30]": 0.0}, "highest_hop": 4, "migration_barrier_eV": {"r²SCAN": 0.84, "PBEsol": 0.8, "RPBE": 0.77}}, "lowest_route_along_[1-30]": {"hops_in_a_repeat": 12, "repeat_A": {"[001]": 0.0, "[1-30]": 6.08}, "highest_hop": 5, "migration_barrier_eV": {"r²SCAN": 0.9, "PBEsol": 0.84, "RPBE": 0.83}}}], "result": {"in the perfect crystal": {"carried_in_r²SCAN_by": "Pt in place of Ir, with one Ir vacancy", "activation_energy_eV": {"r²SCAN": 4.16, "PBEsol": 4.53, "RPBE": 3.91}}, "along [001]": {"carried_in_r²SCAN_by": "Pt as an interstitial, or on a site beside an interstitial Ir atom", "activation_energy_eV": {"r²SCAN": 2.56, "PBEsol": 2.56, "RPBE": 2.33}}, "along [1-30]": {"carried_in_r²SCAN_by": "Pt as an interstitial, or on a site beside an interstitial Ir atom", "activation_energy_eV": {"r²SCAN": 2.62, "PBEsol": 2.6, "RPBE": 2.38}}, "segregation_energy_eV_negative_if_bound": {"r²SCAN": -0.49, "PBEsol": -0.47, "RPBE": -0.46}, "easiest_top_over_the_lowest_state_in_the_perfect_crystal_eV": {"r²SCAN": 2.06, "PBEsol": 2.09, "RPBE": 1.86}, "easiest_direction_less_the_perfect_crystal_eV": {"r²SCAN": -1.6, "PBEsol": -1.98, "RPBE": -1.58}, "agreement": "The methods agree on the sign. In r²SCAN, PBEsol and RPBE the activation energy is lower along the boundary. They span 0.40 eV, or 20% of the largest.", "with_the_segregation_energy_counted": {"about": "That difference plus the segregation energy is the change in the activation energy of the flux of Pt, while it's dilute and in equilibrium with the perfect crystal. A strongly bound one soon fills its sites, and then gains less.", "easiest_direction_less_the_perfect_crystal_eV": {"r²SCAN": -2.09, "PBEsol": -2.45, "RPBE": -2.04}, "agreement": "The methods agree on the sign. In r²SCAN, PBEsol and RPBE that flux has a lower activation energy along the boundary. They span 0.41 eV, or 17% of the largest."}, "log10_rates": {"about": "The common logarithm of (kT/h) exp(−E/kT), per second, with that activation energy as E. The prefactor is assumed, and entropies and correlation are left out, so it may be off by a few powers of ten.", "at_100_C": {"easiest direction": {"r²SCAN": -21.7, "PBEsol": -21.7, "RPBE": -18.6, "spread": 3.1}, "perfect crystal": {"r²SCAN": -43.3, "PBEsol": -48.3, "RPBE": -39.9, "spread": 8.4}}, "at_400_C": {"easiest direction": {"r²SCAN": -6.0, "PBEsol": -6.0, "RPBE": -4.3, "spread": 1.7}, "perfect crystal": {"r²SCAN": -18.0, "PBEsol": -20.8, "RPBE": -16.1, "spread": 4.7}}}}, "structures": {"of": "Pt as an interstitial, or on a site beside an interstitial Ir atom, at the boundary, relaxed in r²SCAN", "cell_A": [[7.69, 6.0794, 0.0], [-7.69, 6.0794, 0.0], [0.0, 0.0, 27.5599]], "boundary_at_z_A": 13.78, "symbols": "Ir Ir Ir Ir Ir Ir Ir Ir Ir Ir Ir Ir Ir Ir Ir Ir Ir Ir Ir Ir Ir Ir Ir Ir Ir Ir Ir Ir Ir Ir Ir Ir Ir Ir Ir Ir Ir Ir Ir Ir Ir Ir Ir Ir Ir Ir Ir Ir Ir Ir Ir Ir Ir Ir Ir Ir Ir Ir Ir Ir Ir Ir Ir Ir Ir Ir Ir Ir Ir Ir Ir Ir Ir Ir Ir Ir Ir Ir Ir Ir Ir Ir Ir Ir Ir Ir Ir Ir Ir Ir Ir Ir Ir Ir Ir Ir Ir Ir Ir Ir Ir Ir Ir Ir Ir Ir Ir Ir Ir Ir Ir Ir Ir Ir Ir Ir Ir Ir Ir Ir Ir Ir Ir Ir Ir Ir Ir Ir Ir Ir Ir Ir Ir Ir Ir Ir Ir Ir Ir Ir Ir Ir Ir Ir Ir Ir Ir Ir Ir Ir Ir Ir Ir Ir Ir Ir Ir Ir Ir Ir Ir Ir Ir Ir Ir Ir Ir Ir Ir Ir Ir Ir Ir Ir Ir Ir Pt", "lowest_form_A": [[-0.96, 8.61, 0.59], [-2.88, 6.67, 1.09], [-0.96, 10.94, 1.81], [-0.96, 7.9, 25.75], [-2.88, 9.71, 26.47], [-0.96, 11.64, 26.97], [2.88, 2.53, 0.59], [0.96, 0.59, 1.09], [2.88, 4.87, 1.81], [2.88, 1.83, 25.75], [0.96, 3.63, 26.47], [2.88, 5.57, 26.97], [2.88, 8.61, 0.59], [0.96, 6.67, 1.09], [2.88, 10.94, 1.81], [2.88, 7.9, 25.75], [0.96, 9.71, 26.47], [2.88, 11.64, 26.97], [6.73, 8.61, 0.59], [4.81, 6.67, 1.09], [6.73, 10.94, 1.81], [6.73, 7.9, 25.75], [4.81, 9.71, 26.47], [6.73, 11.64, 26.97], [-2.88, 9.1, 2.31], [-0.96, 7.3, 2.9], [-2.88, 11.52, 3.54], [-0.96, 9.71, 4.18], [-2.88, 7.9, 4.74], [-0.95, 12.15, 5.34], [-2.88, 10.32, 5.97], [-0.97, 8.48, 6.58], [-2.89, 6.69, 7.17], [-0.96, 10.93, 7.75], [-2.89, 9.12, 8.42], [-0.97, 7.28, 9.02], [-2.89, 11.52, 9.53], [-0.93, 9.73, 10.13], [-4.22, 10.08, 12.59], [-0.96, 6.05, 11.43], [-0.94, 7.9, 13.85], [-2.89, 6.29, 13.21], [-2.89, 9.65, 14.63], [-0.97, 11.56, 14.86], [-2.89, 7.26, 15.61], [-0.89, 9.15, 16.19], [-2.89, 10.96, 16.81], [-0.96, 6.7, 17.36], [-2.88, 8.52, 18.0], [-0.96, 10.34, 18.59], [-2.89, 6.08, 19.16], [-0.96, 7.9, 19.78], [-2.88, 9.74, 20.41], [-0.96, 11.54, 21.0], [-2.88, 7.29, 21.6], [-0.96, 9.12, 22.22], [-2.88, 10.95, 22.82], [-0.96, 6.68, 23.38], [-2.88, 8.49, 24.03], [-0.96, 10.34, 24.66], [-2.88, 12.14, 25.26], [0.96, 3.02, 2.3], [2.88, 1.22, 2.9], [0.96, 5.45, 3.53], [2.88, 3.63, 4.18], [0.96, 1.82, 4.74], [2.87, 6.07, 5.34], [0.96, 4.25, 5.95], [2.89, 2.4, 6.58], [0.98, 0.61, 7.15], [2.88, 4.85, 7.75], [0.95, 3.02, 8.37], [2.88, 1.2, 9.02], [0.95, 5.45, 9.54], [2.85, 3.65, 10.13], [0.99, 1.77, 10.84], [2.87, -0.03, 11.43], [0.9, 4.19, 11.92], [2.86, 1.82, 13.85], [0.85, 0.38, 13.17], [0.88, 3.6, 14.38], [2.89, 5.48, 14.86], [0.93, 1.23, 15.57], [2.81, 3.07, 16.19], [0.96, 4.86, 16.74], [2.87, 0.62, 17.36], [0.93, 2.43, 18.01], [2.88, 4.26, 18.59], [0.94, 0.0, 19.18], [2.88, 1.82, 19.78], [0.96, 3.66, 20.41], [2.89, 5.46, 21.0], [0.96, 1.22, 21.6], [2.88, 3.04, 22.22], [0.96, 4.86, 22.82], [2.88, 0.6, 23.38], [0.96, 2.41, 24.03], [2.88, 4.26, 24.66], [0.96, 6.06, 25.25], [0.96, 9.1, 2.3], [2.88, 7.3, 2.9], [0.96, 11.53, 3.53], [2.89, 9.71, 4.16], [0.96, 7.9, 4.74], [2.89, 12.15, 5.34], [0.96, 10.33, 5.95], [2.87, 8.49, 6.56], [0.94, 6.69, 7.15], [2.89, 10.93, 7.77], [0.97, 9.1, 8.37], [2.87, 7.28, 8.96], [0.97, 11.53, 9.54], [2.88, 9.7, 10.18], [0.93, 7.85, 10.83], [2.87, 6.13, 11.32], [1.02, 10.27, 11.92], [2.88, 8.47, 12.64], [1.06, 6.46, 13.17], [1.03, 9.67, 14.38], [2.88, 11.54, 14.92], [0.98, 7.3, 15.57], [2.9, 9.11, 16.13], [0.96, 10.94, 16.74], [2.89, 6.69, 17.35], [0.99, 8.51, 18.01], [2.89, 10.33, 18.56], [0.98, 6.08, 19.18], [2.89, 7.9, 19.79], [0.96, 9.74, 20.41], [2.88, 11.53, 20.97], [0.96, 7.3, 21.6], [2.89, 9.11, 22.22], [0.96, 10.94, 22.82], [2.88, 6.68, 23.4], [0.96, 8.49, 24.03], [2.88, 10.34, 24.66], [0.96, 12.14, 25.26], [4.81, 9.1, 2.3], [6.73, 7.3, 2.9], [4.8, 11.53, 3.52], [6.72, 9.71, 4.16], [4.8, 7.9, 4.74], [6.72, 12.15, 5.34], [4.8, 10.33, 5.95], [6.74, 8.49, 6.56], [4.8, 6.71, 7.16], [6.72, 10.93, 7.77], [4.8, 9.12, 8.38], [6.74, 7.28, 8.96], [4.8, 11.57, 9.6], [6.73, 9.7, 10.18], [4.8, 7.82, 10.8], [6.74, 6.13, 11.32], [4.8, 10.22, 11.88], [6.72, 8.47, 12.65], [4.8, 6.43, 13.12], [4.8, 9.64, 14.35], [6.72, 11.53, 14.93], [4.8, 7.29, 15.55], [6.71, 9.11, 16.13], [4.8, 10.91, 16.73], [6.72, 6.69, 17.35], [4.8, 8.5, 17.97], [6.72, 10.33, 18.56], [4.8, 6.08, 19.2], [6.72, 7.9, 19.79], [4.8, 9.74, 20.4], [6.73, 11.53, 20.97], [4.81, 7.31, 21.62], [6.73, 9.11, 22.22], [4.81, 10.94, 22.81], [6.73, 6.68, 23.4], [4.81, 8.5, 24.04], [6.73, 10.34, 24.66], [4.81, 12.14, 25.25], [-1.55, 10.07, 12.59], [-2.89, 8.04, 11.1]], "top_of_the_easiest_route_A": [[-0.96, 8.61, 0.59], [-2.88, 6.67, 1.09], [-0.96, 10.94, 1.81], [-0.96, 7.9, 25.75], [-2.88, 9.71, 26.47], [-0.96, 11.64, 26.97], [2.88, 2.53, 0.59], [0.96, 0.59, 1.09], [2.88, 4.87, 1.81], [2.88, 1.83, 25.75], [0.96, 3.63, 26.47], [2.88, 5.57, 26.97], [2.88, 8.61, 0.59], [0.96, 6.67, 1.09], [2.88, 10.94, 1.81], [2.88, 7.9, 25.75], [0.96, 9.71, 26.47], [2.88, 11.64, 26.97], [6.73, 8.61, 0.59], [4.81, 6.67, 1.09], [6.73, 10.94, 1.81], [6.73, 7.9, 25.75], [4.81, 9.71, 26.47], [6.73, 11.64, 26.97], [-2.89, 9.1, 2.31], [-0.97, 7.3, 2.9], [-2.89, 11.52, 3.53], [-0.97, 9.71, 4.17], [-2.89, 7.9, 4.74], [-0.96, 12.15, 5.34], [-2.89, 10.33, 5.96], [-0.99, 8.49, 6.58], [-2.9, 6.69, 7.16], [-0.96, 10.93, 7.75], [-2.91, 9.12, 8.42], [-0.99, 7.29, 9.01], [-2.89, 11.5, 9.6], [-0.92, 9.72, 10.08], [-2.94, 7.92, 10.92], [-1.01, 6.12, 11.43], [-2.12, 10.19, 12.22], [-0.9, 8.2, 13.26], [-2.84, 6.36, 13.2], [-2.83, 9.65, 14.55], [-0.96, 11.56, 14.91], [-2.88, 7.27, 15.6], [-0.88, 9.13, 16.14], [-2.87, 10.95, 16.78], [-0.94, 6.71, 17.34], [-2.87, 8.52, 17.99], [-0.94, 10.33, 18.57], [-2.87, 6.08, 19.16], [-0.95, 7.89, 19.78], [-2.88, 9.74, 20.41], [-0.96, 11.54, 20.98], [-2.88, 7.3, 21.6], [-0.96, 9.12, 22.22], [-2.88, 10.94, 22.82], [-0.96, 6.68, 23.38], [-2.88, 8.49, 24.03], [-0.96, 10.34, 24.66], [-2.88, 12.14, 25.26], [0.96, 3.02, 2.31], [2.88, 1.22, 2.9], [0.95, 5.45, 3.53], [2.88, 3.63, 4.18], [0.96, 1.82, 4.74], [2.87, 6.07, 5.34], [0.95, 4.25, 5.96], [2.88, 2.4, 6.59], [0.96, 0.61, 7.16], [2.87, 4.86, 7.76], [0.94, 3.04, 8.4], [2.88, 1.22, 9.05], [0.93, 5.48, 9.54], [2.85, 3.65, 10.15], [0.96, 1.78, 10.82], [2.85, -0.03, 11.46], [3.17, 3.96, 12.7], [2.87, 1.77, 13.88], [0.84, 0.39, 13.19], [0.92, 3.6, 14.39], [2.91, 5.5, 14.87], [0.95, 1.23, 15.58], [2.87, 3.08, 16.18], [0.97, 4.87, 16.74], [2.89, 0.62, 17.36], [0.96, 2.44, 18.0], [2.89, 4.25, 18.59], [0.97, 0.0, 19.16], [2.89, 1.82, 19.78], [0.97, 3.66, 20.41], [2.89, 5.46, 21.0], [0.97, 1.22, 21.6], [2.89, 3.03, 22.22], [0.97, 4.86, 22.82], [2.89, 0.6, 23.38], [0.96, 2.41, 24.03], [2.89, 4.26, 24.66], [0.96, 6.06, 25.25], [0.96, 9.1, 2.3], [2.88, 7.3, 2.9], [0.96, 11.53, 3.53], [2.88, 9.71, 4.16], [0.95, 7.9, 4.73], [2.88, 12.15, 5.34], [0.96, 10.33, 5.95], [2.88, 8.49, 6.55], [0.93, 6.7, 7.16], [2.88, 10.93, 7.78], [0.98, 9.1, 8.36], [2.86, 7.29, 8.97], [0.97, 11.54, 9.56], [2.85, 9.71, 10.21], [0.9, 7.86, 10.88], [2.86, 6.17, 11.34], [0.9, 10.26, 11.96], [2.86, 8.5, 12.67], [1.04, 6.46, 13.19], [1.05, 9.67, 14.4], [2.9, 11.5, 14.92], [1.0, 7.3, 15.58], [2.91, 9.1, 16.15], [0.98, 10.94, 16.74], [2.89, 6.69, 17.35], [0.99, 8.51, 18.0], [2.9, 10.33, 18.56], [0.98, 6.08, 19.18], [2.9, 7.9, 19.8], [0.97, 9.74, 20.4], [2.89, 11.53, 20.97], [0.96, 7.3, 21.6], [2.89, 9.11, 22.22], [0.97, 10.94, 22.82], [2.89, 6.68, 23.39], [0.96, 8.49, 24.03], [2.89, 10.34, 24.65], [0.96, 12.14, 25.25], [4.81, 9.09, 2.31], [6.73, 7.3, 2.9], [4.8, 11.53, 3.53], [6.72, 9.71, 4.17], [4.8, 7.89, 4.75], [6.72, 12.15, 5.34], [4.8, 10.33, 5.95], [6.73, 8.49, 6.58], [4.8, 6.7, 7.17], [6.7, 10.93, 7.78], [4.77, 9.11, 8.38], [6.73, 7.28, 8.98], [4.78, 11.57, 9.6], [6.66, 9.7, 10.15], [4.78, 7.84, 10.81], [6.74, 6.14, 11.36], [4.78, 10.25, 11.91], [6.67, 8.46, 12.67], [4.83, 6.53, 13.14], [4.81, 9.63, 14.36], [6.74, 11.56, 14.93], [4.8, 7.29, 15.58], [6.72, 9.14, 16.12], [4.82, 10.92, 16.73], [6.73, 6.71, 17.34], [4.82, 8.51, 17.98], [6.73, 10.33, 18.56], [4.8, 6.08, 19.19], [6.73, 7.89, 19.78], [4.82, 9.74, 20.4], [6.74, 11.54, 20.97], [4.81, 7.3, 21.61], [6.74, 9.11, 22.22], [4.81, 10.94, 22.82], [6.73, 6.68, 23.39], [4.81, 8.49, 24.04], [6.73, 10.34, 24.66], [4.81, 12.14, 25.25], [0.75, 4.21, 11.91]]}, "run_times": ["search for forms and paths on the learned potential PET-MAD, 23 runs (107 to 177 atoms): 2 to 3,382 s each on 8 vCPUs (AMD EPYC, Intel Xeon).", "search for forms and paths on the learned potential PET-MAD, 2 runs (175 to 177 atoms): 9,746 to 10,566 s each on 16 vCPUs (AMD EPYC).", "force constants on the learned potential PET-MAD, from which DFT's optimiser starts, 25 runs (175 to 177 atoms): 49 to 372 s each on 8 vCPUs (AMD EPYC, Intel Xeon).", "r²SCAN relaxations of forms, paths and saddles in the DFT code, 32 runs (175 to 177 atoms): 15 to 214 s each on one H100.", "r²SCAN single point, with a search for lower electronic states, in the DFT code, 29 runs (107 to 177 atoms): 43 to 99 s each on one H100.", "PBEsol stresses of the perfect crystal, for its lattice, in the DFT code (1 atoms): 5 s on 16 vCPUs (AMD EPYC).", "PBEsol single point, with a search for lower electronic states, in the DFT code, 10 runs (175 to 177 atoms): 27 to 46 s each on one H100.", "RPBE stresses of the perfect crystal, for its lattice, in the DFT code (1 atoms): 5 s on 16 vCPUs (AMD EPYC).", "RPBE single point, with a search for lower electronic states, in the DFT code, 10 runs (175 to 177 atoms): 28 to 46 s each on one H100.", "r²SCAN single point, with a search for lower electronic states, in the DFT code, 2 runs (108 to 176 atoms): 49 to 62 s each on one H200.", "PBEsol single point, with a search for lower electronic states, in the DFT code (176 atoms): 26 s on one H200.", "RPBE single point, with a search for lower electronic states, in the DFT code (176 atoms): 26 s on one H200.", "r²SCAN relaxations of forms, paths and saddles in the DFT code, 5 runs (107 to 108 atoms): 414 to 1,116 s each on 8 vCPUs (AMD EPYC 9755).", "PBEsol single point, with a search for lower electronic states, in the DFT code, 4 runs (107 to 108 atoms): 176 to 230 s each on 8 vCPUs (AMD EPYC, AMD EPYC 9755).", "RPBE single point, with a search for lower electronic states, in the DFT code, 4 runs (107 to 108 atoms): 225 to 348 s each on 8 vCPUs (AMD EPYC, AMD EPYC 9755)."]}